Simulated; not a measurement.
{"formula": "Ti5PdZn6", "space_group": "Immm", "property": "plasma frequency and Fermi velocity", "method": {"name": "r²SCAN", "program": "The DFT code and BoltzTraP2 26.3.1", "known_error": "In our tests on 28 metals, its plasma frequencies missed the measured ones by 13% in the median and were mostly too high, most of all in the magnets Fe and FeSn, at 1.7 and 2.6 times the measured."}, "notes": ["BoltzTraP2 interpolated the bands from 485 irreducible k-points. The sums over the Fermi surface are at 300 K, without spin–orbit coupling. The plasma frequency is Drude's, unscreened. All electrons are taken to have one mean free path λ, which isn't calculated. Correlations that make electrons heavier are left out.", "These are the figures of the magnetic order that is given, and can change much with that order.", "The remaining notes are on the crystal's structure and ground state.", "r²SCAN can give a metal moments that are too large, or that the real one lacks, and can choose the wrong order."], "caution": "The crystal's structure or ground state is in some doubt; see the notes after the results.", "values": {"plasma_frequency_eV": 2.8, "rms_fermi_velocity_1e5_m_per_s": 2.95, "resistivity_times_mean_free_path_1e-16_ohm_m2": 19.4, "lowest_plasma_frequency_eV": 1.97, "highest_plasma_frequency_eV": 3.87, "resistivity_times_mean_free_path_along_best_axis_1e-16_ohm_m2": 10.1, "resistivity_times_mean_free_path_along_worst_axis_1e-16_ohm_m2": 38.2, "spin_polarisation_of_current_percent": -10}, "structure": {"cell": {"a": 3.974, "b": 7.592, "c": 12.019}, "sites": [["Ti", "2a", 0, 0, 0], ["Ti", "4i", 0, 0, 0.3233], ["Ti", "4j", 0.5, 0, 0.1618], ["Pd", "2d", 0.5, 0, 0.5], ["Zn", "4h", 0, 0.2388, 0.5], ["Zn", "8l", 0, 0.2558, 0.1638]], "relaxed_in": "r²SCAN", "starting_structure": "a calculated one from the Alexandria database"}, "ground_state": {"method": "r²SCAN", "program": "dft", "energy_above_hull_meV_per_atom": 64, "magnetic_order": "ferrimagnetic", "kind_of_order_is_decided_in_this_method": false}, "notes_on_the_results": {"notes": ["The plasma frequency is 3.87 eV along a, 2.16 along b and 1.97 along c, with a root mean square of 2.80.", "The resistivity times λ is 10.1 × 10⁻¹⁶ Ω m² along a, 34.5 along b and 38.2 along c, with a harmonic mean of 19.4.", "The mean plasma frequency is 1.88 eV for the majority spin and 2.07 eV for the minority spin, which add in squares. In these sums the two spins have 0.28 and 0.25 states per eV and atom, with root-mean-square velocities of 2.73 and 3.17 × 10⁵ m/s. With one relaxation time, the current's spin polarisation is 10%, in favour of the minority spin.", "The remaining notes are on the crystal's structure and ground state.", "The magnetic order is undecided, since the lowest states are too close to rank with confidence.", "In its magnetic order, a distortion shifts atoms by up to 0.02 Å, which is averaged out in the structure that is given."]}, "run_times": {"this_property": ["r²SCAN single point with band energies, 5 runs (12 atoms, 540 k-points, spin-polarised): from 47 s (bands at 77 k-points) to 1.9 min (bands at 320 k-points) on 16 vCPUs (AMD EPYC), summing to 6.5 min.", "BoltzTraP2, band interpolation and Boltzmann transport, 3 runs (12 atoms, 15 bands): from 5 s (77 irreducible k-points) to 6 s (485 irreducible k-points) on 4 vCPUs (AMD EPYC), summing to 16 s.", "Together these used 1.8 vCPU-hours."]}}